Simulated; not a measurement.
{"material": "Ge/Si on Ge(110)", "family": "junctions of silicon, germanium and tin", "design": {"substrate": "Ge", "face": "110", "first": "Ge", "second": "Si"}, "junction": "Ge/Si on Ge(110)", "substrate": "Ge", "face": "110", "method": "VASP. Each layer is strained to the substrate's lattice and relaxed in r²SCAN+rVV10. Its band edges are HSE06's, plus the shift that spin–orbit coupling gives the valence edge in r²SCAN. A superlattice of the two, relaxed in r²SCAN, lines them up. An alloy's conduction edge is the centre of its lowest unfolded valley.", "check_against_measurements": {"summary": "Against 19 measured junctions on (001), the barrier for holes missed by 0.10 eV on average, which passed narrowly. Most were measured by only one laboratory each, 17 have pure silicon as one side, and only three differ in tin, by up to 10%. The four barriers for electrons all join silicon to alloys with at most 35% germanium, so those in germanium-rich or tin alloys are unchecked, as are junctions of germanium with its tin alloys, the (110) face and the gaps.", "properties": {"barrier for holes": {"bar": "met", "least_change_taken_as_resolved": "0.2 eV"}, "barrier for electrons": {"bar": "missed, with only four measured junctions against the six needed, though those were 0.05 eV off on average", "least_change_taken_as_resolved": "0.2 eV"}}}, "limits": "The atoms are at rest and the interfaces abrupt. Each layer is taken as coherent and uniform, whether or not it could be grown so. This method's gaps are mostly too small, by up to about 0.3 eV in cubic III–V compounds, 0.5 in cubic II–VI ones and 0.9 in ZnO, so it can close a narrow gap that is really open.", "definition": "A barrier is the step in energy that a carrier meets in passing from the first layer into the second, as the mean of the superlattice's two interfaces. For electrons it is the second layer's conduction edge less the first's, and for holes the first layer's valence edge less the second's.", "barriers_eV": {"HSE06": {"electrons": -0.447, "holes": 0.481}, "HSE06 with spin–orbit coupling": {"electrons": -0.447, "holes": 0.576}}, "alignment_as_calculated": "of type II, with electrons in the second layer and holes in the first, whose edges lie 0.27 eV apart", "first_layer": {"material": "Ge", "cell": "four atoms", "unstrained_a_by_Vegards_law_A": 5.65, "mean_strain_in_plane_percent": 0.0, "strain_along_growth_axis_percent": -0.0, "mean_tensile_stress_in_plane_GPa": -0.1, "mean_bond_lengths_A": {"Ge–Ge": 2.447}, "band_gap_eV": {"HSE06": 0.812, "HSE06 with spin–orbit coupling": 0.716}, "HSE06_valleys_above_conduction_edge_eV": {"L": [-0.0, -0.0, 0.0, 0.0], "Γ": [0.09], "Δ": [0.24, 0.24, 0.24], "X": [0.44, 0.44, 0.44]}, "r2SCAN_splitting_of_top_two_valence_bands_eV": 0.0, "structure_before_relaxing": {"cell_A": [[3.995, 0.0, 0.0], [0.0, 5.65, 0.0], [0.0, 0.0, 3.995]], "symbols": ["Ge", "Ge", "Ge", "Ge"], "positions_A": [[0.0, 0.0, 0.999], [0.0, 1.412, 2.996], [1.998, 2.825, 2.996], [1.998, 4.238, 0.999]]}, "structure_after_relaxing": {"cell_A": [[3.995, 0.0, 0.0], [0.0, 5.65, 0.0], [0.0, 0.0, 3.995]], "symbols": ["Ge", "Ge", "Ge", "Ge"], "positions_A": [[0.0, 0.0, 0.999], [0.0, 1.412, 2.996], [1.998, 2.825, 2.996], [1.998, 4.238, 0.999]]}}, "second_layer": {"material": "Si", "cell": "four atoms", "unstrained_a_by_Vegards_law_A": 5.432, "mean_strain_in_plane_percent": 4.01, "strain_along_growth_axis_percent": -1.6, "mean_tensile_stress_in_plane_GPa": 8.1, "mean_bond_lengths_A": {"Si–Si": 2.403}, "band_gap_eV": {"HSE06": 0.846, "HSE06 with spin–orbit coupling": 0.845}, "HSE06_valleys_above_conduction_edge_eV": {"X": [0.17, 0.17, 0.0], "Δ": [0.0, 0.0, 0.06], "L": [0.55, 0.55, 1.02, 1.02], "Γ": [1.68]}, "r2SCAN_splitting_of_top_two_valence_bands_eV": 0.452, "structure_before_relaxing": {"cell_A": [[3.995, 0.0, 0.0], [0.0, 5.65, 0.0], [0.0, 0.0, 3.751]], "symbols": ["Si", "Si", "Si", "Si"], "positions_A": [[0.0, 0.0, 0.938], [0.0, 1.412, 2.814], [1.998, 2.825, 2.814], [1.998, 4.238, 0.938]]}, "structure_after_relaxing": {"cell_A": [[3.995, 0.0, 0.0], [0.0, 5.65, 0.0], [0.0, 0.0, 3.78]], "symbols": ["Si", "Si", "Si", "Si"], "positions_A": [[0.0, -0.016, 0.945], [-0.0, 1.428, 2.835], [1.998, 2.809, 2.835], [1.998, 4.253, 0.945]]}}, "superlattice_before_relaxing": {"cell_A": [[3.995, 0.0, 0.0], [0.0, 5.65, 0.0], [0.0, 0.0, 31.099]], "symbols": ["Ge", "Ge", "Ge", "Ge", "Ge", "Ge", "Ge", "Ge", "Ge", "Ge", "Ge", "Ge", "Ge", "Ge", "Ge", "Ge", "Si", "Si", "Si", "Si", "Si", "Si", "Si", "Si", "Si", "Si", "Si", "Si", "Si", "Si", "Si", "Si"], "positions_A": [[3.995, 0.0, 0.999], [3.995, 1.412, 2.996], [1.998, 2.825, 2.996], [1.998, 4.238, 0.999], [3.995, 0.0, 4.994], [3.995, 1.412, 6.992], [1.998, 2.825, 6.992], [1.998, 4.238, 4.994], [3.995, 0.0, 8.989], [3.995, 1.412, 10.987], [1.998, 2.825, 10.987], [1.998, 4.238, 8.989], [3.995, 0.0, 12.984], [3.995, 1.412, 14.982], [1.998, 2.825, 14.982], [1.998, 4.238, 12.984], [3.995, 5.634, 16.925], [3.995, 1.428, 18.815], [1.998, 2.809, 18.815], [1.998, 4.253, 16.925], [3.995, 5.634, 20.705], [3.995, 1.428, 22.595], [1.998, 2.809, 22.595], [1.998, 4.253, 20.705], [3.995, 5.634, 24.485], [3.995, 1.428, 26.374], [1.998, 2.809, 26.374], [1.998, 4.253, 24.485], [3.995, 5.634, 28.264], [3.995, 1.428, 30.154], [1.998, 2.809, 30.154], [1.998, 4.253, 28.264]]}, "superlattice_after_relaxing": {"cell_A": [[3.995, 0.0, 0.0], [0.0, 5.65, 0.0], [0.0, 0.0, 31.099]], "symbols": ["Ge", "Ge", "Ge", "Ge", "Ge", "Ge", "Ge", "Ge", "Ge", "Ge", "Ge", "Ge", "Ge", "Ge", "Ge", "Ge", "Si", "Si", "Si", "Si", "Si", "Si", "Si", "Si", "Si", "Si", "Si", "Si", "Si", "Si", "Si", "Si"], "positions_A": [[3.995, 0.015, 0.961], [3.995, 1.407, 2.981], [1.998, 2.83, 2.981], [1.998, 4.222, 0.961], [3.995, 0.002, 4.987], [3.995, 1.411, 6.989], [1.998, 2.827, 6.989], [1.998, 4.235, 4.987], [3.995, 0.002, 8.991], [3.995, 1.41, 10.994], [1.998, 2.827, 10.994], [1.998, 4.236, 8.991], [3.995, 0.005, 12.999], [3.995, 1.397, 15.019], [1.998, 2.84, 15.019], [1.998, 4.233, 12.999], [3.995, 5.618, 16.961], [3.995, 1.433, 18.825], [1.998, 2.805, 18.825], [1.998, 4.269, 16.961], [3.995, 5.633, 20.709], [3.995, 1.429, 22.596], [1.998, 2.809, 22.596], [1.998, 4.254, 20.709], [3.995, 5.634, 24.484], [3.995, 1.429, 26.371], [1.998, 2.808, 26.371], [1.998, 4.254, 24.484], [3.995, 5.63, 28.254], [3.995, 1.444, 30.118], [1.998, 2.793, 30.118], [1.998, 4.258, 28.254]]}, "run_times": ["r²SCAN+rVV10 relaxation of a strained layer in VASP, 2 runs (4 atoms): 65 to 96 s each on 16 vCPUs (AMD EPYC, Intel Xeon).", "r²SCAN and HSE06 levels of a strained layer in VASP, 2 runs (4 atoms): 27 to 246 s each on 16 vCPUs (Intel Xeon).", "r²SCAN levels of a strained layer, without and with spin–orbit coupling, in VASP, 2 runs (4 atoms): 29 to 62 s each on 16 vCPUs (AMD EPYC, Intel Xeon).", "r²SCAN relaxation of the superlattice in VASP (32 atoms): 430 s on 16 vCPUs (AMD EPYC)."]}